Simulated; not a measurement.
{"formula": "Ga2AlN3", "space_group": "Imm2", "property": "second-order optical susceptibility", "method": {"name": "r²SCAN perturbation theory to third order, for the electrons at low frequency with the ions held", "program": "The DFT code, with our own scripts for the figures over directions", "known_error": "In our tests on 17 crystals with gaps over 1.5 eV in r²SCAN, a main entry was typically 15% from the one measured with infrared light and at worst 3 times it, in NaNO₂, and small entries were far rougher."}, "notes": ["The response has local fields but no excitons, and keeps r²SCAN's own gap, which is about 3.0 eV on its k-mesh, though a mesh can miss the band edges.", "d is half of χ⁽²⁾, in Voigt's notation with x, y and z along a, b and c. Symmetry, and Kleinman's at low frequency, gives the entries that aren't listed, and all change sign in the inverted crystal.", "A powder's d is Kurtz and Perry's root mean square over orientations, which ignores phase matching. The largest d is a size, without its sign.", "Miller's ratio is the powder's d over the cube of the mean linear susceptibility.", "The remaining notes are on the crystal's structure and ground state.", "The gap in r²SCAN is typically 20 to 30% too narrow, by our tests."], "values": {"powder_d_pm_per_V": 2.67, "largest_d_with_pump_and_harmonic_polarised_alike_pm_per_V": 3.71, "light_polarised_for_that_d": "at θ = 55° from z and φ = 90° from x", "d_pm_per_V": {"d32": -3.2, "d31": 3.11, "d33": -0.06}, "refractive_indices_for_light_polarised": {"along a": 2.238, "along b": 2.238, "along c": 2.235}, "miller_ratio_pm_per_V": 0.042}, "structure": {"cell": {"a": 3.151, "b": 9.453, "c": 4.451}, "sites": [["Ga", "4d", 0, 0.3341, 0], ["Al", "2a", 0, 0, 0.0011], ["N", "2b", 0, 0.5, 0.7377], ["N", "4d", 0, 0.1627, 0.7565]], "relaxed_in": "r²SCAN", "starting_structure": "a calculated one from the Alexandria database"}, "ground_state": {"method": "r²SCAN", "program": "dft", "energy_above_hull_meV_per_atom": 13, "magnetic_order": "none"}, "run_times": {"this_property": ["r²SCAN DFPT Raman tensors and χ⁽²⁾ with their ground state (6 atoms, 7×7×7 k-mesh, 11×11×11 k-mesh for the density and further k-points of its own for the field's response): 6 s on one H100 GPU."]}}